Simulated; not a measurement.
{"formula": "Rb3YAc2Te6", "space_group": "C2/m", "property": "orbital make-up of the electronic states", "method": {"name": "r²SCAN+rVV10, with Löwdin's projections of the states", "program": "our DFT code", "known_error": "In our tests on 61 crystals, our DFT code and VASP agreed within 0.05 eV on a centre and 1 point on a share nine times in ten, but another choice of orbitals often changes a share by 10 to 60% of itself, and typically moves a centre by 0.1 eV, or by 0.3 for an early metal's d and 0.7 for a metal's p."}, "notes": ["Our DFT code projects the states on free atoms' orbitals, made orthogonal by Löwdin's method, and our own script averages over energy, so counts and shares are approximate.", "A shell's centre is the mean energy of the middle 80% of its filled states, over all its element's atoms, and its marks are the means around their 10% and 90% points. Its count includes its share of the bonds, so a formally empty shell has one too.", "Energies are from the valence-band top, and states are counted down to −12 eV, or −17 for Rb 4p, Y 4d, Ac 6d, Te 5s and Te 5p. A shell may have gaps between its marks, so its centre is a mean and needn't be a level. Weight in a distant band can pull a mark far out, and the centre too.", "The shares of the highest filled and the lowest empty state are means over any states that are degenerate with them. Those within 0.3 eV can differ, since a flatter band nearby can outweigh that state.", "The rest of the states lies in shells that aren't named, such as most elements' outer s, or in no orbital, as between the atoms. Most metals' empty p shells aren't projected on, so their neighbours' counts and shares take in part of that weight.", "The d shells of Y and Ac are wide enough to take in part of the neighbours' states, so their weight in the filled states can be too high.", "The f shell of Ac is empty in the free atom, so its count is mixed in from other states, and its weight in the filled states depends much on the projection.", "These states are calculated without spin–orbit coupling, which would split Rb 4p and Te 5p.", "The remaining notes are on the crystal's structure and ground state.", "The gap in r²SCAN+rVV10 is typically 20 to 30% too narrow, by our tests.", "With spin–orbit coupling a gap in r²SCAN+rVV10 is usually too narrow, so it needn't be nearer the real one than the gap without."], "values": {"filled_shells": {"Rb 4p": {"electrons_per_atom": 6.0, "centre_eV": -10.75, "lower_mark_eV": -10.9, "upper_mark_eV": -10.4}, "Y 4d": {"electrons_per_atom": 1.7, "centre_eV": null, "lower_mark_eV": null, "upper_mark_eV": -0.9}, "Ac 6d": {"electrons_per_atom": 1.8, "centre_eV": null, "lower_mark_eV": null, "upper_mark_eV": -0.8}, "Ac 5f": {"electrons_per_atom": 0.4, "centre_eV": -1.99, "lower_mark_eV": -9.5, "upper_mark_eV": -0.3}, "Te 5s": {"electrons_per_atom": 1.7, "centre_eV": -9.56, "lower_mark_eV": -10.3, "upper_mark_eV": -9.3}, "Te 5p": {"electrons_per_atom": 4.8, "centre_eV": -1.21, "lower_mark_eV": -2.2, "upper_mark_eV": -0.4}}, "shares_within_0.3_eV_of_the_valence_band_top_percent": {"Te 5p": 89, "Ac 5f": 5, "Ac 6d": 2, "Y 4d": 1, "the rest": 2}, "shares_within_0.3_eV_of_the_conduction_band_bottom_percent": {"Ac 6d": 50, "Y 4d": 26, "Te 5p": 7, "Ac 5f": 1, "the rest": 15}, "shares_of_the_highest_filled_state_percent": {"Te 5p": 91, "Ac 5f": 7, "the rest": 1}, "shares_of_the_lowest_empty_state_percent": {"Ac 6d": 51, "Y 4d": 26, "Te 5p": 6, "the rest": 17}}, "structure": {"cell": {"a": 8.195, "b": 14.195, "c": 8.876, "beta": 107.99}, "sites": [["Rb", "2a", 0, 0, 0], ["Rb", "4g", 0, 0.3286, 0], ["Y", "2d", 0, 0.5, 0.5], ["Ac", "4h", 0, 0.166, 0.5], ["Te", "4i", 0.2561, 0, 0.7125], ["Te", "8j", 0.2279, 0.3422, 0.7108]], "relaxed_in": "r²SCAN+rVV10", "starting_structure": "a calculated one from the Alexandria database"}, "ground_state": {"method": "r²SCAN+rVV10", "program": "our DFT code", "energy_above_hull_meV_per_atom": 11, "magnetic_order": "none"}, "notes_on_the_results": {"notes": ["Part of Y 4d lies far down, among the s bands, which pull its lower mark down to −7.8 eV, and can pull its centre too, which comes out at −1.88 eV, so neither is given as a value.", "Part of Ac 6d lies far down, among the s bands, which pull its lower mark down to −9.6 eV, and can pull its centre too, which comes out at −2.44 eV, so neither is given as a value.", "The highest energy at which Rb 4p holds most of the states is −10.62 eV, and the next band begins 0.40 eV above that."]}, "run_times": {"this_property": ["Our DFT code, r²SCAN+rVV10 single point with density of states (12 atoms, 48 k-points, 448-point k-mesh for the density of states): 83 s on 16 vCPUs (Intel Xeon)."]}}